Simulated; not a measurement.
{"formula": "ZrVCl6", "space_group": "P-31c", "property": "electric field gradients and quadrupole couplings", "method": {"name": "r²SCAN+U+rVV10 (U = 1 eV on V)", "program": "dft", "known_error": "In our tests on 74 crystals, none a known magnet or with a U, 83 quadrupole couplings lay typically 10% from the measured ones, but small ones can be far off, and in four salts with nearly degenerate d orbitals Fe's Mössbauer splittings were mostly 1.6 to 3 times too large."}, "notes": ["The gradients are for atoms at rest. Vzz is the tensor's principal value of largest size. A coupling is the size of eQVzz/h, for the isotope's tabulated quadrupole moment Q (Stone, IAEA, INDC(NDS)-0833, 2021).", "The gradients are those of the magnetic state, whose order, uneven filling of the orbitals or slight distortion can give a site a gradient or an asymmetry that the structure's symmetry forbids. Where it makes a site's atoms differ, the largest is given. An NQR line leaves out the hyperfine field of that order, which would split it.", "The remaining notes are on the crystal's structure and ground state.", "In our tests on five chlorides and bromides, the gap in r²SCAN with a U was up to 1.5 eV too narrow.", "r²SCAN+U+rVV10 can choose the wrong magnetic order, or give one to a crystal that really has none."], "caution": "The crystal's structure or ground state is in some doubt; see the notes after the results.", "values": {"sites": {"Zr": {"Vzz_1e21_V_per_m2": 0.176, "asymmetry": 0.0, "isotope": "91Zr", "quadrupole_coupling_size_MHz": 0.749, "highest_NQR_line_MHz": 0.225}, "V": {"Vzz_1e21_V_per_m2": -0.32, "asymmetry": 0.0, "isotope": "51V", "quadrupole_coupling_size_MHz": 0.402, "highest_NQR_line_MHz": 0.086}, "Cl": {"Vzz_1e21_V_per_m2": -6.27, "asymmetry": 0.29, "Vzz_axis": "at 89° to its shortest bond (to Zr)", "isotope": "35Cl", "quadrupole_coupling_size_MHz": 12.4, "highest_NQR_line_MHz": 6.28}}}, "structure": {"cell": {"a": 6.227, "c": 11.737}, "sites": [["Zr", "2c", "1/3", "2/3", 0.25], ["V", "2a", 0, 0, 0.25], ["Cl", "12i", 0.0141, 0.3343, 0.1289]], "relaxed_in": "r²SCAN+U+rVV10 (U = 1 eV on V)", "starting_structure": "a calculated one, made by putting other elements into a structure from the Materials Project or the Crystallography Open Database and relaxing it with the learned potential PET-OMat"}, "ground_state": {"method": "r²SCAN+U+rVV10", "program": "dft", "energy_above_hull_meV_per_atom": 0, "magnetic_order": "antiferromagnetic", "kind_of_order_is_decided_in_this_method": false}, "notes_on_the_results": {"notes": ["By Löwdin's projections, Cl's p orbital along the axis of Vzz holds 1.87 electrons, and the two across it 1.77 each on average. These counts move charge from anions to cations, so they compare only between sites with like neighbours, and to about 0.03 electron. In our tests an imbalance of under 0.2 electron followed the gradient poorly.", "The remaining notes are on the crystal's structure and ground state.", "The magnetic order is undecided, since the lowest states are too close to rank with confidence.", "The gap depends on the order: in r²SCAN+U+rVV10 and on the same k-points, another state, with a net moment of 3.0 μB per formula unit, has a gap that is 0.07 eV narrower."]}, "run_times": {"this_property": ["r²SCAN+U+rVV10 single point with electric field gradients (16 atoms, 144 k-points, spin-polarised): 34 s on 16 vCPUs (AMD EPYC).", "r²SCAN+U+rVV10 single point (16 atoms, 144 k-points, spin-polarised): 41 s on 16 vCPUs (AMD EPYC).", "Together these used 20 vCPU-minutes."]}}